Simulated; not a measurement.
{"molecule": "Ge(dmae)2", "what": "The cross section and rate for the ionisation of bis(2-dimethylaminoethoxo)germanium by electrons, with its polarisability, in the gas", "formula": "C8H20GeN2O2", "ligands": {"dmae": "2-dimethylaminoethoxo"}, "about": "Each species is calculated as one molecule in vacuum, in its lowest form found. Molecules are chosen to fill series, and some have never been made.", "series": ["The ions of M(dmae)2, in the gas", "The ions of GeX2, in the gas"], "method": {"structure": "The lowest form found of the neutral, a singlet, from starts that the learned potential OrbMol-v2 proposed. It was relaxed in ωB97X-D3(BJ), in PySCF.", "cross_section": "The binary-encounter-Bethe (BEB) model of Kim and Rudd (Phys. Rev. A 50, 3954), a formula with no fitted constant, on the binding and kinetic energies of Hartree–Fock orbitals from PySCF 2.15.1. Those are in def2-TZVP. The level with the largest share (96%) of the orbital that ωB97X-D3(BJ)'s ion lacks is moved to ωB97M-V's vertical ionisation energy, as is any that lies above that, and the others keep Hartree–Fock's energies, which are often too deep. The rates depend strongly on those levels, so they're rougher than the peak. It's the total over all the ions that a collision gives, but leaves out excitation followed by autoionisation. Orbitals of like energies are listed together. Atoms beyond Ne have that basis uncontracted, and SBKJC core potentials, after Huo and Kim (Chem. Phys. Lett. 319, 576). Ionisation from those cores is left out.", "on_G₀W₀'s_levels": "The same sum, on ωB97X-D3(BJ)'s orbitals in that basis, with their binding energies from PySCF's G₀W₀ (density-fitted, by analytic continuation), and with no level moved. Each estimates a band of the photoelectron spectrum, without spin–orbit coupling, though beyond about 20 eV a real band often breaks up into satellites. Levels that DFT puts deeper than 40 eV only keep DFT's energies, and are marked so. A level's make-up is Löwdin's, in the free atoms' orbitals.", "dipole_and_polarisability": "ωB97M-V without its VV10 term, in PySCF, with all electrons in x2c-TZVPPall and diffuse functions. The polarisability is the electronic part alone, from the dipole in small static fields."}, "checks_against_measurements": ["On 13 measured peak cross sections of main-group molecules (etchants, CO2 and halides of Si, Ga, Ge and Sn), BEB on Hartree–Fock's levels is off by a mean of 1.54 Å² (20.6%), and it misses the limits that were set beforehand (20% in values, 50% in their differences, and 85% of those with the right sign). Its mean signed error is -9.8%, and its largest is 3.71 Å². Its differences between related molecules are 38% off, and 10 of the 11 that are clearly not zero have the right sign. On those 13, BEB on G₀W₀'s levels is off by 22.7%, and misses the limits too. On 7 more (alcohols, oxides of nitrogen and C2H2), which are too few to judge, the two are off by 12.5% and 20.6%, or 16.1% and 19.5% with a rough value for SiMe4.", "The rates, and the cross sections away from the peak, aren't checked.", "On 240 measured photoelectron bands up to 20 eV, of 50 small closed-shell molecules with no metal (matched in order), G₀W₀ is off by a mean of 0.24 eV (1.6%) and at most 1.0 eV, which passes the limit of 3% that was set beforehand. On 58 measured first bands of closed shells, many with heavy atoms, G₀W₀ is off by a mean of 0.15 eV (1.3%) and at most 0.5 eV, which passes the limit of 3% that was set beforehand. Radicals' aren't checked.", "On 16 measured polarisabilities (of hydrides, halides, three metallocenes and OsO4), ωB97M-V is off by a mean of 0.31 Å³ (3.6%), which passes the limit of 6% that was set beforehand, as do its trends. It had no case like this one, so this counts as unchecked."], "vertical_ionisation_energy_eV": {"ωB97M-V": 7.26, "PBE0-D3(BJ)": 6.97, "r²SCAN-D4": 6.82, "B2GP-PLYP-D3(BJ)": 7.11}, "Hartree–Fock_orbitals_[binding_eV,kinetic_eV,electrons]": [[7.9, 31.4, 2, "moved to the ionisation energy"], [10.3, 54.4, 2], [10.5, 47.6, 2], [11.0, 47.5, 2], [11.5, 46.0, 4], [12.4, 42.6, 2], [13.6, 37.8, 4], [13.9, 39.3, 4], [14.2, 31.5, 4], [14.8, 45.1, 2], [15.0, 27.7, 4], [15.5, 35.3, 4], [16.0, 33.8, 4], [16.6, 34.3, 2], [17.3, 33.2, 4], [17.9, 29.0, 4], [18.3, 28.5, 2], [18.8, 30.8, 2], [21.3, 38.9, 4], [23.6, 39.3, 4], [26.1, 36.9, 4], [26.9, 40.7, 4], [33.7, 50.4, 4], [35.2, 63.7, 4], [306.1, 436.0, 16], [423.8, 601.9, 4], [557.6, 794.4, 4]], "BEB_cross_section_Å²": {"8 eV": 0.209, "10 eV": 0.79, "12 eV": 1.73, "15 eV": 4.12, "20 eV": 10.4, "30 eV": 20.4, "50 eV": 29.2, "70 eV": 31.4, "100 eV": 30.9, "200 eV": 24.9, "500 eV": 14.7, "1000 eV": 8.96}, "its_peak": {"eV": 78, "Å²": 31.5}, "BEB_rate_coefficient_for_Maxwellian_electrons_m³_per_s": {"kT = 2 eV": {"value": 1.1e-15, "with_the_methods'_highest_and_lowest_ionisation_energies": [1.1e-15, 1.4e-15]}, "kT = 3 eV": {"value": 6.9e-15, "with_the_methods'_highest_and_lowest_ionisation_energies": [6.9e-15, 7.9e-15]}, "kT = 5 eV": {"value": 4e-14, "with_the_methods'_highest_and_lowest_ionisation_energies": [4e-14, 4.3e-14]}, "kT = 10 eV": {"value": 2.1e-13, "with_the_methods'_highest_and_lowest_ionisation_energies": [2.1e-13, 2.1e-13]}}, "on_G₀W₀'s_levels": {"G₀W₀_levels_[binding_eV,kinetic_eV,electrons,make-up]": [[7.4, 37.1, 2, "24% Ge 4s, 24% Ge 4p"], [8.8, 59.1, 2, "73% O 2p"], [9.2, 51.1, 2, "37% O 2p, 35% N 2p"], [9.6, 54.6, 2, "51% O 2p, 21% N 2p"], [10.0, 49.4, 2, "59% O 2p"], [10.2, 40.4, 2, "29% N 2p, 22% H 1s"], [11.2, 43.6, 2, "32% O 2p, 24% C 2p"], [12.6, 37.7, 6, "50% C 2p, 28% H 1s"], [12.9, 39.5, 2, "45% C 2p, 24% H 1s"], [13.3, 32.3, 4, "55% C 2p, 36% H 1s"], [13.5, 46.2, 2, "39% O 2p, 37% C 2p"], [14.1, 28.5, 4, "58% C 2p, 36% H 1s"], [14.3, 34.0, 4, "55% C 2p, 25% H 1s"], [14.7, 33.3, 4, "48% C 2p, 26% H 1s"], [15.2, 34.1, 2, "46% C 2p, 20% H 1s"], [15.9, 33.8, 4, "48% C 2p"], [16.5, 29.2, 6, "52% C 2p, 21% H 1s"], [16.8, 30.7, 2, "35% C 2p, 21% N 2p"], [19.0, 39.9, 4, "30% H 1s, 25% C 2p"], [20.9, 40.3, 4, "30% C 2s, 26% H 1s"], [23.2, 39.3, 6, "46% C 2s, 27% H 1s"], [23.4, 42.3, 2, "46% C 2s, 20% H 1s"], [28.5, 55.6, 2, "32% N 2s, 20% C 2s"], [28.6, 57.7, 2, "27% O 2s, 26% N 2s"], [29.5, 57.6, 4, "38% O 2s, 22% C 2s"], [280.1, 435.5, 16, "99% C 1s", "DFT's"], [392.7, 601.4, 4, "100% N 1s", "DFT's"], [521.3, 793.8, 4, "100% O 1s", "DFT's"]], "BEB_cross_section_Å²": {"8 eV": 0.144, "10 eV": 0.923, "12 eV": 2.54, "15 eV": 6.02, "20 eV": 13.8, "30 eV": 25.2, "50 eV": 34.6, "70 eV": 36.6, "100 eV": 35.6, "200 eV": 28.3, "500 eV": 16.6, "1000 eV": 10.1}, "its_peak": {"eV": 74, "Å²": 36.6}, "BEB_rate_coefficient_for_Maxwellian_electrons_m³_per_s": {"kT = 2 eV": 1.4e-15, "kT = 3 eV": 9.3e-15, "kT = 5 eV": 5.3e-14, "kT = 10 eV": 2.6e-13}, "agreement": "Its first level, at 7.40 eV, is 2% above ωB97M-V's vertical ionisation energy. Its peak is 16% above that on Hartree–Fock's levels, and its rate at kT = 3 eV is 34% above theirs."}, "in_ωB97M-V": {"dipole_moment_D": 0.22, "mean_polarisability_Å³": 23.8}, "atoms_in_ωB97X-D3(BJ)_Å": "Ge 0.000 0.000 0.000; O 1.686 0.696 -0.406; C 2.639 -0.048 -1.111; C 1.995 -1.194 -1.892; N 1.044 -1.902 -1.031; C 0.118 -2.737 -1.791; C 1.694 -2.657 0.037; H 3.411 -0.447 -0.421; H 3.176 0.600 -1.830; H 1.414 -0.778 -2.728; H 2.764 -1.880 -2.299; H -0.624 -3.173 -1.106; H 0.645 -3.560 -2.313; H -0.412 -2.109 -2.519; H 2.300 -1.986 0.660; H 0.924 -3.109 0.679; H 2.343 -3.459 -0.365; O -0.790 0.165 -1.686; C -1.246 1.397 -2.168; C -0.583 2.567 -1.441; N -0.609 2.323 0.004; C -1.951 2.405 0.572; C 0.333 3.170 0.729; H -1.022 1.492 -3.248; H -2.349 1.470 -2.076; H 0.476 2.619 -1.732; H -1.072 3.527 -1.701; H -2.382 3.419 0.462; H -1.907 2.150 1.641; H -2.616 1.681 0.082; H 0.335 2.885 1.792; H 1.341 3.006 0.327; H 0.064 4.242 0.650", "run_times": ["ωB97X-D3(BJ) relaxations of a neutral species, with its vibrations, and its single points in four functionals and with spin–orbit coupling, and its ions at that structure, its Hartree–Fock orbitals and its dipole in small fields, in PySCF (33 atoms): 3,145 s on 16 vCPUs (AMD EPYC).", "ωB97X-D3(BJ) single points of a neutral and its cation, with the neutral's Hartree–Fock orbitals and G0W0 levels, in PySCF (33 atoms): 462 s on 16 vCPUs (Intel Xeon)."]}